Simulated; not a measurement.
{"formula": "SiC", "space_group": "P6_3mc", "property": "point defect", "of": {"defect": "Ni on C's site", "site": ["C", "2a", 0, 0, 0.1874]}, "method": {"name": "DD-RSH-CAM supercell at one k-point, with the atoms relaxed from where r²SCAN left them after a search in PBEsol, and corrected for its size, with r²SCAN's changes of energy in a larger supercell of 184 atoms", "program": "VASP 6.6.1, with our DFT code for the band gap and the permittivities, and pydefect 0.10.1 for the correction", "known_error": "Only four levels of V to Ni in semiconductors were checked, which were 0.5 eV from measured ones on average and up to 1.2; those tests had no larger supercell and no relaxation in the hybrid. This method failed a later check on 3d metals on a host atom's site, though it would have passed without the cases in Ge. It missed 4 of 13 measured levels, and we allowed at most a fifth. With each missed one put at a band edge, it was off by 27% of the gap on average, and a guess of mid-gap by 28%. That leaves out 32 more, which it hadn't settled or hadn't been run for. Of the 8 in hosts other than Ge it missed 1, and was off by 19%, against that guess's 23%."}, "notes": ["Only the nearest neighbours are listed, so longer bonds may be left out. An element's sites are numbered in the order in which the structure lists them.", "The remaining notes are on the crystal's structure and ground state.", "A crystal with this formula and space group has been made, but this one began from another, predicted structure, and needn't have the same arrangement of atoms.", "The gap in r²SCAN is typically 20 to 30% too narrow, by our tests."], "caution": "Some of these results are doubtful; see the notes after them.", "structure": {"cell": {"a": 3.078, "c": 10.076}, "sites": [["Si", "2a", 0, 0, 0], ["Si", "2b", "1/3", "2/3", 0.2501], ["C", "2a", 0, 0, 0.1874], ["C", "2b", "1/3", "2/3", 0.4381]], "relaxed_in": "r²SCAN", "starting_structure": "a calculated one from the Alexandria database"}, "values": {"host_band_gap_eV": 3.36, "stable_charges": [2, 1, 0, -1, -2], "transition_levels": [{"charges": "+2/+1", "above_valence_band_eV": 1.69, "below_conduction_band_eV": 1.67}, {"charges": "+1/0", "above_valence_band_eV": 2.14, "below_conduction_band_eV": 1.22}, {"charges": "0/-1", "above_valence_band_eV": 2.91, "below_conduction_band_eV": 0.45}, {"charges": "-1/-2", "above_valence_band_eV": 3.33, "below_conduction_band_eV": 0.03}], "capture_of_a_carrier": {"charge_before": 1, "captures": "hole", "zero_phonon_line_eV": 1.69, "relaxation_energy_eV": 0.63, "mean_phonon_energy_meV": 58, "huang_rhys_factor": null, "classical_barrier_to_nonradiative_capture_eV": 0.46, "emission_peak_if_radiative_eV": 1.07, "emission_width_at_300_K_eV": 0.5}}, "ground_state": {"method": "r²SCAN", "program": "our DFT code", "energy_above_hull_meV_per_atom": 0, "magnetic_order": "none"}, "notes_on_the_results": {"notes": ["Charges from +2 to −4 were calculated, in a supercell of 96 atoms whose images lie 10.1 Å apart. There, at one mean-value k-point, away from Γ, VASP relaxed 91 defect structures with PBEsol, and then, with r²SCAN, the best at each charge that the defect held. A relaxation stops, often at its first step in the second functional, once it is predicted to gain under 4 meV more in the first or 8 meV in the second, and that gain is counted. One that runs out of steps may have up to 50 meV left. The size correction (after Kumagai and Oba) uses a static permittivity of 9.8 to 10.4 by axis. Each of two sites of C had its own search through the charges. The numbers here are for the site C1, on which the defect costs least in r²SCAN, to within 0.05 eV, at a charge of 0.", "VASP then relaxed the perfect cell and seven of the defect's structures in DD-RSH-CAM, on the same lattice. The perfect cell's atoms hardly moved. The valence-band top is the perfect cell's highest level, moved by r²SCAN's step from its k-point to the true top, and the gap of 3.4 eV is DD-RSH-CAM's by our DFT code. DD-RSH-CAM's share of exact exchange falls from 100% at short range to 15% at long range, which is the inverse of the crystal's electronic permittivity, and is half way between at 0.3 Å.", "With r²SCAN, VASP also relaxed the states that are stable or nearly so in a larger supercell, of 184 atoms whose images lie 13.0 Å apart, and corrected them likewise. That changed their energies by −0.05 eV at +2, −0.05 eV at +1, −0.02 eV at 0, 0.00 eV at −1 and −0.05 eV at −2. DD-RSH-CAM wasn't run in that cell, and its energies at those charges are given the same changes.", "As the Fermi level rises through the gap, the defect's charge goes from +2 to +1, then 0, then −1, then −2. (+2/+1) lies 1.69 eV above the valence-band top and 1.67 eV below the conduction-band bottom. (+1/0) lies 2.14 eV above the valence-band top and 1.22 eV below the conduction-band bottom. (0/−1) lies 2.91 eV above the valence-band top and 0.45 eV below the conduction-band bottom. (−1/−2) lies 3.33 eV above the valence-band top and 0.03 eV below the conduction-band bottom.", "Counting from the valence-band top, the study from r²SCAN's energies, in HSE06's gap of 3.1 eV, has (+2/+1) at 1.53 eV; (+1/0) at 2.05 eV; (0/−1) at 2.81 eV. That puts (+2/+1) 1.61 eV, (+1/0) 1.10 eV and (0/−1) 0.33 eV below HSE06's conduction-band bottom.", "At a charge of −2, it has 4 Si at 2.02 to 2.08 Å, where C had 4 Si at 1.89 Å, and lies 0.3 Å off the site. At a charge of −1, with one unpaired electron and 56% of the atoms' spin on one Ni and one Si, it has 4 Si at 2.04 to 2.11 Å, where C had 4 Si at 1.89 Å, and lies 0.3 Å off the site. At a charge of 0, it has 4 Si at 2.04 to 2.13 Å, where C had 4 Si at 1.89 Å, and lies 0.3 Å off the site. At a charge of +1, with one unpaired electron and 49% of the atoms' spin on two Si and one Ni, it has 4 Si at 2.09 to 2.17 Å, where C had 4 Si at 1.89 Å, and lies 0.3 Å off the site. At a charge of +2, it has 3 Si at 2.12 Å and 3 C at 2.15 Å, where C had 4 Si at 1.89 Å (of which 1 Si is now 3.31 Å away), and lies 1.3 Å off the site.", "The defect's own relaxation in DD-RSH-CAM gained 0.01 eV at +2, 0.03 eV at +1, 0.01 eV at 0, 0.02 eV at −1, 0.02 eV at −2, 0.02 eV at −3 and 0.01 eV at −4.", "At a charge of +1 the defect can capture a hole from the valence-band top, which frees 1.69 eV. The atoms then move, by 8.8 amu^½ Å in mass-weighted distance, and give 0.63 eV to phonons, so the emission peaks at 1.07 eV. Of that relaxation, 0.10 eV is the correction for the cell's size, mostly for the ions' polarisation beyond it. The motion and its forces are only those within the cell. By the forces that set off that motion, the phonons' mean energy is 58 meV, and so the Huang–Rhys factor is 11. That makes the band 0.45 eV wide at half its height in the cold, and 0.50 eV at 300 K. The two states' parabolas cross 0.46 eV up, which is the classical barrier to capture without light. Any error in DD-RSH-CAM's gap passes into these energies. Stiff modes rule the phonons' mean energy, and far softer ones the atoms' motion, so that Huang–Rhys factor can't be trusted. This isn't the light of a transition within Ni's own d or f shells, which wasn't calculated. This hybrid's light wasn't checked against measurement.", "Where Ni has a partly filled d or f shell, its levels are less sure, since its starting structures and spins come from semilocal functionals, and a hybrid too can misplace such a shell. That near the conduction-band bottom, and at so high a charge, (−1/−2) may not lie in the gap at all, given the error of the correction for the cell's size.", "The levels on the other site are only for information, and are from r²SCAN's energies in the first supercell, counted from HSE06's valence-band top. On C2 it costs 0.09 eV more in mid-gap, and has (+2/+1) at 1.73 eV; (+1/0) at 1.77 eV; (0/−1) at 2.82 eV.", "In r²SCAN another spin lay about as low at a charge of 0 and −1. The hybrid may not have been run with that spin, so such a charge may be more stable than it seems here.", "The functionals r²SCAN, HSE06 and DD-RSH-CAM agree that this defect can turn positive (a donor level) or negative (an acceptor level), but not on its charges: in r²SCAN and HSE06 it is stable at a charge of +2, +1, 0 and −1; in DD-RSH-CAM at +2, +1, 0, −1 and −2. A level counts here however deep it is, and needn't dope the crystal. Of the levels that can be compared, (+2/+1) differs most: r²SCAN, HSE06 and DD-RSH-CAM put it 49%, 53% and 50% of the way up their gaps, and differ by 4% of the gap. These results aren't independent: each hybrid starts from r²SCAN's structures and spins and tries no other charge, and r²SCAN takes HSE06's band edges.", "Across a series of dopants on C's site in this crystal, r²SCAN, HSE06 and DD-RSH-CAM mostly agree on the trend of the levels that all three give as values. Among 26 dopants, 612 pairs of those levels have the same charges and lie at least 5% of the gap apart in some functional, and all three put 551 of these pairs in the same order. That leaves out any level that one of them doesn't settle, on which they may agree less. On whether a dopant can turn positive, negative, both or neither anywhere in the gap, they agree for 20 of the 24 whose stable charges all three give."]}, "run_times": {"this_property": ["Our DFT code, r²SCAN DFPT permittivity and Born charges with their ground state (8 atoms, 192 k-points, further k-points of its own for the field's response): 10 s on 4 vCPUs (AMD EPYC).", "Our DFT code, RPA@r²SCAN dielectric matrix at one q-point with its ground state (8 atoms, 9 k-points, 742 empty bands, 150 eV screening cutoff): 9 s on 4 vCPUs (AMD EPYC).", "Our DFT code, DD-RSH-CAM single point (8 atoms, 192 k-points): 10 s on 16 vCPUs (AMD EPYC).", "Our DFT code, DD-RSH-CAM's screened stand-in single point with band energies (8 atoms, 192 k-points, bands at 2 k-points): 21 s on 16 vCPUs (AMD EPYC).", "Our DFT code, r²SCAN single point (8 atoms, 192 k-points): 10 s on 4 vCPUs (Intel Xeon).", "Our DFT code, HSE06 single point with band energies (8 atoms, 192 k-points, bands at 2 k-points): 10 s on 16 vCPUs (Intel Xeon).", "Our DFT code, r²SCAN single point with band energies (8 atoms, 300 k-points, bands at 4 k-points): 7 s on 4 vCPUs (Intel Xeon).", "Our DFT code, r²SCAN DFPT Γ-point phonons, permittivity and Born charges with their ground state (8 atoms, 192 k-points, further k-points of its own for the field's response): 13 s on 16 vCPUs (Intel Xeon).", "pydefect, finite-size charge corrections, 100 runs: 1 to 4 s each on 4 vCPUs, summing to 4.1 min.", "Its runs, timed or not, include those on the perfect crystal, and the semilocal search for the defect's structures."]}}